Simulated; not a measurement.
{"material": "amorphous SiO₂/largely crystalline HfO₂ with an oxide layer of 50% Dy and 50% Ra, at 3.6×10¹⁴ cations/cm²", "family": "thinner and thicker dipole layers between amorphous silica and largely crystalline hafnia", "design": {"dopant": "Ra", "codopant": "Dy", "share": 50, "cations": 4}, "added_cations_1e14_per_cm2": {"Dy": 1.81, "Ra": 1.81}, "method": "Learned potentials made this structure. NEP89 quenched the two films, and PET-MAD relaxed them, and then, with every mass set to 25 u, melted the middle of the stack at 5000 K, held it at 3200 K for 4.5 ps, cooled it to 1400 K in 9 ps and then to 100 K, and relaxed it. r²SCAN in our DFT code at 500 eV (PAW, Γ point, dipole correction) then relaxed it for up to 12 steps, towards 0.12 eV/Å. Atoms tagged 0 stayed where the potentials put them, and those tagged 2 moved as one body. The undoped stacks' and crystalline oxides' values were calculated beforehand in our DFT code, with the same PAW files. A threshold shift is the vacuum step of a blank, which is the same stack with a layer of HfO₂, less this stack's. The learned potential is poor for open 4f shells, so it melted Y in place of Dy, and only the DFT relaxation tells the two apart. There Dy is trivalent, with its 4f electrons held in the core, so their levels are left out of the gap. The blank's layer has as many cations as this one. What HSE06 adds to the blank is taken from a blank with eight. No cell was tested for whether bonds still join the silica to the hafnia.", "check_against_measurements": "At this dose the method failed its check. With La, Al and Y, mean shifts from the blank were 0.165 V off, where predicting no shift gives 0.166, though the three came out in the measured order. From the stack with no layer, which wasn't the check's zero, they were 0.05 V off. The measured values were interpolated or scaled from other doses, and the other elements and quantities are unchecked at this one. Measured with Dy alone, in other stacks: about −0.25 V from a 1 nm cap, of which an unknown share reached the interface (Van Elshocht et al., Journal of Vacuum Science and Technology B 27, 209, 2009). No measured shift was compared for Ra.", "limits": "There is no silicon channel, gate metal or fixed charge, and the layer was put at the interface by hand. The potentials have no explicit long-range electrostatics. PET-MAD's energies favour large dipoles more than r²SCAN's do, so it probably exaggerates differences between layers. The slab's free faces can set its gap. The melt's height is fixed by an assumed volume for each oxide, which the added thickness mostly repeats.", "note": "This is one small glass. Its step scatters from glass to glass by 0.6 to 1.2 V, depending on the layer, so only the mean of many is a prediction. A state's shares are as our DFT code divides it among the atoms, and another division would give other shares.", "caution": "Some of these results are doubtful; see the notes after them.", "zero_of_the_shifts": "The blank only adds HfO₂ to HfO₂, which should shift nothing, yet its vacuum step lies 0.21 ± 0.05 V from that of the stack with no layer, for an unknown cause. So the zero of these shifts is unsure by about that much, and those from the blank were mostly more negative than the measured ones.", "threshold_shift_of_all_cells_V": {"mean": -0.518, "standard_error": 0.079, "cells": 128, "mean_from_the_stack_with_no_layer": -0.305}, "r2SCAN": {"vacuum_step_hafnia_less_silica_eV": -1.847, "slab_gap_eV": 3.989, "highest_filled_state_shares": {"Si": 0.02, "O": 0.96, "Hf": 0.0, "Ra": 0.01, "Dy": 0.01}, "lowest_empty_state_shares": {"Si": 0.0, "O": 0.4, "Hf": 0.6, "Ra": 0.0, "Dy": 0.0}, "threshold_shift_V": 1.244, "largest_force_left_eV_per_angstrom": 0.093, "dopants": {"Dy": {"effective_coordination_number": 4.22, "oxygen_bond_angstrom": 2.196, "share_of_its_oxygens_on_Si": 0.78, "share_of_its_oxygens_on_Hf": 0.33}, "Ra": {"effective_coordination_number": 5.33, "oxygen_bond_angstrom": 2.789, "share_of_its_oxygens_on_Si": 0.45, "share_of_its_oxygens_on_Hf": 0.64}}, "Si_O_Si_bridges": 44, "oxygens_on_one_Si": 8, "O_O_bonds": 0}, "structure_from_the_learned_potentials": {"cell_angstrom": [10.5, 10.5, 28.0], "elements": "Si Si O O O O O Si O O Si O O O Si O O O Si O O Si Si O O O O Si O O O O Si O Si O Si O Si O O O O O Si O Si Si Si O O Si Si O O O O O O Si O O O O O Si O Si Si O Si O O O O Hf O Hf Hf Hf O O O O O O Hf Hf Hf O O O Hf Hf Hf O O O O O Hf O O O O Hf Hf O O Hf O Hf O O O Hf Hf O O O Hf Hf O O Hf O Hf Hf O Hf O Hf O O O O O O O O O O O O Ra O O O Dy Dy O O Ra", "tags": "000111010100000011001001000110110001111011011111100000000101101100010110222122122112112112122112112122221111222212121212121111222122111111112222111111111", "positions_angstrom": [[7.484, 8.54, 6.115], [7.099, 0.85, 6.103], [1.597, 6.34, 5.772], [6.283, 0.711, 11.799], [5.391, 5.236, 12.138], [8.762, 10.308, 11.685], [4.735, 9.194, 8.781], [3.305, 7.954, 11.397], [6.748, 2.186, 5.237], [0.582, 0.458, 10.688], [2.865, 2.581, 6.24], [6.34, 3.605, 7.347], [8.898, 7.745, 6.161], [1.711, 3.65, 5.803], [1.023, 4.974, 6.414], [5.766, 0.5, 7.003], [4.159, 6.834, 10.601], [8.246, 4.628, 11.848], [5.43, 6.338, 5.878], [4.28, 2.982, 5.6], [7.492, 2.675, 10.267], [6.027, 9.98, 8.253], [9.657, 0.68, 7.933], [10.052, 2.811, 11.186], [5.428, 6.012, 7.493], [2.886, 7.628, 7.729], [1.308, 4.886, 8.016], [4.869, 5.349, 10.632], [0.905, 5.991, 10.4], [9.919, 5.189, 6.222], [6.739, 0.329, 9.397], [9.836, 6.629, 12.51], [6.574, 5.019, 8.13], [10.076, 2.051, 8.728], [5.82, 3.424, 5.806], [2.022, 2.485, 10.124], [6.318, 1.544, 10.364], [1.536, 7.764, 17.182], [0.474, 7.104, 11.463], [6.456, 7.503, 5.448], [4.77, 1.997, 9.988], [9.454, 4.604, 9.459], [7.07, 8.876, 7.663], [1.925, 7.328, 12.185], [8.757, 3.697, 10.691], [6.252, 5.161, 9.711], [10.035, 6.311, 14.12], [7.296, 9.903, 12.307], [9.857, 9.909, 10.563], [3.097, 2.569, 7.839], [2.08, 8.963, 5.643], [1.762, 10.338, 6.473], [2.645, 7.499, 6.124], [8.332, 1.097, 7.123], [2.472, 10.2, 7.917], [7.482, 9.965, 5.303], [10.321, 6.966, 8.173], [2.652, 8.827, 10.188], [4.007, 6.961, 5.435], [0.215, 5.562, 9.027], [7.144, 10.113, 13.904], [2.395, 1.121, 5.719], [9.375, 10.014, 9.023], [3.796, 4.351, 9.906], [0.201, 0.15, 6.803], [9.241, 6.435, 7.052], [7.943, 5.784, 7.743], [0.486, 1.985, 10.148], [3.154, 8.936, 8.651], [10.386, 8.418, 10.799], [3.447, 2.844, 9.42], [5.884, 4.93, 5.15], [5.648, 4.166, 20.833], [5.65, 7.667, 20.826], [8.176, 0.673, 21.027], [0.18, 7.86, 18.682], [8.173, 7.671, 21.024], [4.392, 0.666, 22.41], [6.088, 0.627, 18.584], [9.641, 4.169, 22.422], [2.922, 7.663, 21.017], [6.75, 7.281, 16.827], [4.69, 2.032, 17.946], [0.401, 0.679, 20.829], [9.62, 2.264, 18.974], [1.261, 5.914, 19.131], [4.393, 4.164, 22.416], [0.458, 3.324, 15.44], [2.969, 9.262, 17.502], [5.682, 2.418, 22.79], [6.707, 4.091, 16.991], [0.397, 4.167, 20.839], [9.642, 7.67, 22.411], [8.053, 5.707, 16.712], [0.178, 4.098, 18.858], [3.242, 2.412, 22.845], [9.785, 9.636, 18.266], [10.194, 1.691, 16.598], [0.433, 9.421, 22.773], [3.765, 4.41, 18.049], [1.81, 9.417, 21.306], [0.399, 7.665, 20.829], [2.926, 0.67, 21.02], [3.243, 9.414, 22.831], [6.509, 5.876, 19.129], [0.413, 0.722, 18.602], [5.651, 4.048, 18.656], [0.388, 4.946, 14.275], [8.492, 5.924, 22.844], [9.645, 0.67, 22.414], [5.652, 0.677, 20.831], [1.806, 2.417, 21.319], [1.662, 9.398, 19.217], [5.681, 9.418, 22.778], [3.924, 7.352, 18.164], [7.058, 5.919, 21.316], [2.861, 2.562, 17.388], [8.173, 4.17, 21.036], [3.103, 6.041, 15.536], [3.243, 5.919, 22.842], [5.869, 7.76, 18.532], [7.06, 9.421, 21.314], [1.676, 2.544, 19.125], [9.381, 6.994, 17.486], [8.372, 2.627, 17.367], [6.928, 2.494, 19.182], [4.39, 7.664, 22.406], [1.805, 5.914, 21.318], [8.494, 9.42, 22.842], [2.652, 5.989, 17.376], [0.432, 5.921, 22.79], [7.058, 2.42, 21.321], [2.354, 2.525, 15.454], [7.308, 0.932, 17.049], [3.187, 9.326, 15.547], [2.159, 0.639, 17.466], [4.89, 9.687, 17.838], [6.974, 9.361, 19.212], [9.014, 3.856, 15.847], [1.236, 4.228, 17.071], [8.494, 2.419, 22.85], [5.681, 5.918, 22.782], [0.434, 2.416, 22.793], [2.922, 4.166, 21.033], [8.725, 9.308, 15.787], [8.469, 6.292, 14.674], [3.884, 8.686, 12.706], [0.302, 7.612, 14.67], [2.478, 7.675, 14.397], [7.229, 6.287, 12.556], [6.995, 8.371, 11.931], [8.9, 4.579, 18.264], [4.641, 0.419, 14.123]]}, "structure_after_r2SCAN": {"cell_angstrom": [10.5, 10.5, 28.0], "elements": "Si Si O O O O O Si O O Si O O O Si O O O Si O O Si Si O O O O Si O O O O Si O Si O Si O Si O O O O O Si O Si Si Si O O Si Si O O O O O O Si O O O O O Si O Si Si O Si O O O O Hf O Hf Hf Hf O O O O O O Hf Hf Hf O O O Hf Hf Hf O O O O O Hf O O O O Hf Hf O O Hf O Hf O O O Hf Hf O O O Hf Hf O O Hf O Hf Hf O Hf O Hf O O O O O O O O O O O O Ra O O O Dy Dy O O Ra", "tags": "000111010100000011001001000110110001111011011111100000000101101100010110222122122112112112122112112122221111222212121212121111222122111111112222111111111", "positions_angstrom": [[7.484, 8.54, 6.115], [7.099, 0.85, 6.103], [1.597, 6.34, 5.772], [6.296, 0.683, 11.753], [5.457, 5.209, 12.154], [8.76, 10.289, 11.681], [4.735, 9.194, 8.781], [3.345, 7.973, 11.412], [6.748, 2.186, 5.237], [0.573, 0.476, 10.71], [2.865, 2.581, 6.24], [6.34, 3.605, 7.347], [8.898, 7.745, 6.161], [1.711, 3.65, 5.803], [1.023, 4.974, 6.414], [5.766, 0.5, 7.003], [4.195, 6.829, 10.645], [8.292, 4.657, 11.872], [5.43, 6.338, 5.878], [4.28, 2.982, 5.6], [7.52, 2.685, 10.292], [6.027, 9.98, 8.253], [9.657, 0.68, 7.933], [10.085, 2.84, 11.178], [5.428, 6.012, 7.493], [2.886, 7.628, 7.729], [1.308, 4.886, 8.016], [4.907, 5.349, 10.659], [0.936, 6.014, 10.399], [9.919, 5.189, 6.222], [6.766, 0.347, 9.361], [9.901, 6.676, 12.532], [6.574, 5.019, 8.13], [10.076, 2.051, 8.728], [5.82, 3.424, 5.806], [2.046, 2.468, 10.129], [6.35, 1.543, 10.348], [1.827, 8.008, 17.169], [0.534, 7.134, 11.469], [6.456, 7.503, 5.448], [4.803, 2.008, 9.957], [9.465, 4.627, 9.47], [7.07, 8.876, 7.663], [1.974, 7.356, 12.207], [8.779, 3.722, 10.706], [6.26, 5.149, 9.706], [10.181, 6.535, 14.153], [7.295, 9.89, 12.327], [9.858, 9.906, 10.568], [3.097, 2.569, 7.839], [2.08, 8.963, 5.643], [1.762, 10.338, 6.473], [2.645, 7.499, 6.124], [8.332, 1.097, 7.123], [2.472, 10.2, 7.917], [7.482, 9.965, 5.303], [10.321, 6.966, 8.173], [2.674, 8.821, 10.189], [4.007, 6.961, 5.435], [0.23, 5.578, 9.036], [7.134, 10.157, 13.902], [2.395, 1.121, 5.719], [9.387, 10.017, 9.024], [3.813, 4.347, 9.95], [0.201, 0.15, 6.803], [9.241, 6.435, 7.052], [7.943, 5.784, 7.743], [0.496, 1.992, 10.139], [3.154, 8.936, 8.651], [10.434, 8.432, 10.783], [3.468, 2.851, 9.416], [5.884, 4.93, 5.15], [5.97, 4.421, 20.873], [5.973, 7.921, 20.866], [8.498, 0.928, 21.067], [0.506, 8.117, 18.692], [8.495, 7.926, 21.064], [4.714, 0.921, 22.45], [6.386, 0.88, 18.621], [9.964, 4.424, 22.462], [3.244, 7.918, 21.057], [7.037, 7.531, 16.9], [4.99, 2.313, 18.063], [0.723, 0.934, 20.869], [9.953, 2.516, 19.046], [1.59, 6.173, 19.175], [4.715, 4.419, 22.456], [0.768, 3.588, 15.492], [3.276, 9.511, 17.476], [6.004, 2.673, 22.83], [7.008, 4.325, 17.053], [0.719, 4.421, 20.879], [9.964, 7.924, 22.451], [8.338, 5.943, 16.808], [0.502, 4.358, 18.902], [3.564, 2.667, 22.885], [10.127, 9.886, 18.266], [10.54, 1.971, 16.684], [0.755, 9.676, 22.813], [4.092, 4.683, 18.043], [2.132, 9.672, 21.346], [0.722, 7.92, 20.868], [3.248, 0.924, 21.06], [3.565, 9.669, 22.871], [6.827, 6.127, 19.175], [0.735, 0.968, 18.613], [5.949, 4.285, 18.704], [0.637, 5.242, 14.369], [8.814, 6.179, 22.884], [9.967, 0.925, 22.454], [5.974, 0.931, 20.871], [2.128, 2.671, 21.359], [1.993, 9.639, 19.247], [6.003, 9.672, 22.818], [4.224, 7.608, 18.166], [7.38, 6.174, 21.356], [3.173, 2.83, 17.434], [8.495, 4.424, 21.076], [3.382, 6.306, 15.537], [3.565, 6.174, 22.882], [6.151, 8.019, 18.583], [7.382, 9.676, 21.354], [2.001, 2.812, 19.171], [9.702, 7.213, 17.539], [8.693, 2.869, 17.45], [7.252, 2.743, 19.237], [4.712, 7.919, 22.446], [2.127, 6.168, 21.358], [8.816, 9.675, 22.882], [2.957, 6.244, 17.38], [0.754, 6.176, 22.83], [7.38, 2.675, 21.361], [2.661, 2.789, 15.498], [7.621, 1.194, 17.117], [3.4, 9.57, 15.53], [2.499, 0.901, 17.518], [5.18, 9.941, 17.895], [7.273, 9.617, 19.258], [9.335, 4.114, 15.946], [1.552, 4.489, 17.12], [8.816, 2.674, 22.89], [6.003, 6.173, 22.822], [0.756, 2.671, 22.833], [3.244, 4.42, 21.073], [8.83, 9.515, 15.826], [8.635, 6.452, 14.742], [3.925, 8.755, 12.684], [0.398, 7.895, 14.615], [2.6, 7.904, 14.425], [7.278, 6.3, 12.661], [7.037, 8.341, 11.958], [9.205, 4.814, 18.353], [4.643, 0.734, 13.936]]}, "notes_on_the_results": {"known_limit": "Where our DFT code holds a lanthanide's 4f shell in the core, it uses pslibrary's PAW files with an added f projector. That projector was set by agreement with VASP, so a repeat in VASP isn't wholly independent. "}, "run_times": ["melt and quench of 2 cells with the learned potential PET-MAD, 64 runs (153 atoms): 2,595 to 5,361 s each on 4 vCPUs (AMD EPYC, Intel Xeon).", "r²SCAN relaxation in our DFT code, 128 runs (153 atoms): 208 to 2,687 s each on 16 vCPUs (AMD EPYC, Intel Xeon).", "HSE06 single point in our DFT code, 4 runs (153 atoms): 413 to 945 s each on 16 vCPUs (AMD EPYC, Intel Xeon)."]}